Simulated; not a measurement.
{"formula": "GdPd3", "space_group": "Pm-3m", "property": "relaxed structure and ground state", "method": {"name": "LAK", "program": "VASP 6.6.1", "in_general": "The crystal is relaxed with density functional theory in VASP, a plane-wave PAW code, using LAK, a meta-GGA functional, with spin. DFT starts from a learned potential's guess (PET-MAD or PET-OMat) where that lies near the starting structure, and from the starting structure too where the guess goes far. A few collinear magnetic orders are tried wherever a moment survives, and the relaxation keeps the starting symmetry unless such an order lowers it. All this is at 0 K, for perfectly ordered crystals, without zero-point energy, spin–orbit coupling, a Hubbard U or long-range dispersion forces. VASP gives the energies, forces and stresses, and our own optimiser moves the atoms and the cell, with the stress corrected for the finite cutoff."}, "caution": "Some of these results are doubtful; see the notes after them.", "structure": {"cell": {"a": 4.219}, "sites": [["Gd", "1a", 0, 0, 0], ["Pd", "3c", 0, 0.5, 0.5]], "relaxed_in": "LAK", "starting_structure": "a measured one from the Crystallography Open Database", "before_relaxation": {"space_group": "Pm-3m", "cell": {"a": 4.08}, "sites": [["Gd", "1a", 0, 0, 0], ["Pd", "3c", 0, 0.5, 0.5]]}}, "values": {"volume_Å3_per_atom": 18.78, "density_g_per_cm3": 10.53, "formation_energy_eV_per_atom": -0.772, "band_gap_eV": 0.0, "magnetic_order": "ferromagnetic", "net_spin_moment_μB_per_formula_unit": 7.16, "largest_atomic_spin_moment_μB": 7.05}, "measured": ["Measured at an unlisted temperature: a = 4.080 Å (Pramana, Journal of Physics 22, 329, 1984; COD 1522422). The relaxed volume is 10.6% larger."], "notes_on_the_results": {"notes": ["Relaxed GdPd₃: space group Pm-3m, 4 atoms in the primitive cell, 18.78 Å³ per atom, 10.53 g/cm³", "Neighbours: Gd has 12 Pd at 2.98 Å [cuboctahedron]. Pd has 4 Gd at 2.98 Å and 8 Pd at 2.98 Å [cuboctahedron].", "Formation energy: −0.772 eV per atom, from ferromagnetic hcp Gd (space group P6_3/mmc) and fcc Pd (space group Fm-3m, ferromagnetic in LAK, unlike the real metal).", "Magnetism: undecided, since the lowest states are too close to rank with confidence. One has opposed spins and no net moment, and the results here are for another, which is ferromagnetic, with a net moment of 7.16 μB per formula unit (μ₀M = 1.111 T). The moments within atomic spheres, whose radii are about 0.4 of each atom's shortest bond and so grow with it, are Gd 7.05 μB.", "This is the lowest state found from four collinear starts. On the structure relaxed from parallel spins, rougher runs with fewer k-points give the states these energies in meV per Gd, by the share of Gd–Gd pairs that are opposed: parallel, 0; 2/3 at 4.22 Å, +1.3; all at 4.22 Å, +7.7; 1/3 at 4.22 Å, +8.5. With the full k-points, and relaxed only where that promised a gain, the best other state lies 0.9 meV per Gd higher.", "Band gap (LAK): none, so it is a metal. The density of states at the Fermi level, averaged over about 0.1 eV, is 0.26 per eV per atom. Its spin polarisation is 6%, in favour of the minority spin."]}, "run_times": {"this_calculation": ["VASP, LAK single point, 6 runs (spin-polarised, light settings): from 59 s (4 atoms, 5×5×5 k-mesh) to 6.8 min (8 atoms, 250 k-points) on 4 vCPUs (AMD EPYC), summing to 23 min.", "VASP, LAK single point (8 atoms, 1,024 k-points, spin-polarised): 16 min on 16 vCPUs (AMD EPYC).", "The learned potential PET-OMat, finite-difference Hessian to precondition DFT's relaxation, 3 runs (4 atoms): 9 to 11 s each on 4 vCPUs (AMD EPYC), summing to 29 s.", "VASP, LAK relaxation (4 atoms, 7×7×7 k-mesh, spin-polarised, 4 steps): 6.9 min on 4 vCPUs (AMD EPYC).", "VASP, LAK relaxation, 2 runs (4 atoms, spin-polarised, 3 steps): 4.0 min (1,458 k-points) and 6.7 min (2,048 k-points) on 16 vCPUs (AMD EPYC).", "VASP, LAK single point with band energies (4 atoms, 2,048 k-points, bands at 78 k-points, spin-polarised): 3.9 min on 16 vCPUs (AMD EPYC).", "Together these used 10 vCPU-hours."]}}